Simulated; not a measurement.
{"formula": "La2Pt3Zn", "space_group": "Fmmm", "property": "electric field gradients and quadrupole couplings", "method": {"name": "r²SCAN", "program": "dft", "known_error": "These runs use's own PAW data, which differ from the ground state's."}, "notes": ["The gradients are for atoms at rest. Vzz is the tensor's principal value of largest size. A coupling is the size of eQVzz/h, for the isotope's tabulated quadrupole moment Q (Stone, IAEA, INDC(NDS)-0833, 2021). A site's number counts its element's sites in the structure's order.", "Spin–orbit coupling is left out, which can move the gradients at and beside Pt. In our tests it moved some heavy elements' by next to nothing, and Bi's in Bi₂Se₃ by over half."], "caution": "Some of these results are doubtful; see the notes after them.", "values": {"sites": {"La1": {"Vzz_1e21_V_per_m2": 6.98, "asymmetry": 0.4, "isotope": "139La", "quadrupole_coupling_size_MHz": 34.7, "highest_NQR_line_MHz": 7.33}, "La2": {"Vzz_1e21_V_per_m2": -2.27, "asymmetry": 0.16, "isotope": "139La", "quadrupole_coupling_size_MHz": 11.3, "highest_NQR_line_MHz": 2.42}, "Pt1": {"Vzz_1e21_V_per_m2": -25.9, "asymmetry": 0.85, "Vzz_axis": "along b"}, "Pt2": {"Vzz_1e21_V_per_m2": 28.3, "asymmetry": 0.51, "Vzz_axis": "along a"}, "Zn": {"Vzz_1e21_V_per_m2": 10.8, "asymmetry": 0.31, "isotope": "67Zn", "quadrupole_coupling_size_MHz": 31.7, "highest_NQR_line_MHz": 9.35}}}, "structure": {"cell": {"a": 7.826, "b": 9.297, "c": 14.91}, "sites": [["La", "8f", 0.25, 0.25, 0.25], ["La", "8g", 0.2485, 0, 0], ["Pt", "8i", 0, 0, 0.1616], ["Pt", "16m", 0, 0.2339, 0.4093], ["Zn", "8i", 0, 0, 0.3291]], "relaxed_in": "r²SCAN", "starting_structure": "a calculated one from the Alexandria database"}, "ground_state": {"method": "r²SCAN", "program": "dft", "energy_above_hull_meV_per_atom": 53, "magnetic_order": "none"}, "notes_on_the_results": {"notes": ["By Löwdin's projections in the DFT code, Pt1's d orbitals hold 9.13 electrons, and dxy + dx²−y² − (dxz + dyz)/2 − dz² is +0.05, with z along the axis of Vzz; Pt2's d orbitals hold 9.12 electrons, and dxy + dx²−y² − (dxz + dyz)/2 − dz² is −0.05, with z along the axis of Vzz. These counts move charge from anions to cations, so they compare only between sites with like neighbours, and to about 0.03 electron. A positive imbalance makes Vzz more positive, but uneven p orbitals, which aren't counted, often outweigh it.", "The gradient at Pt1 and Pt2 is what is left of large parts that cancel.", "At La1, La2 and Zn, a coarser mesh of k-points may change the gradient by up to a quarter, or by 0.04 × 10²¹ V/m² where it is small.", "We haven't compared a gradient at Pt1 and Pt2 with measurement, so the known error doesn't cover it.", "Where the asymmetry is near 1, Vzz's sign and axis say little."]}, "run_times": {"this_property": ["r²SCAN single point with electric field gradients (12 atoms, 720 k-points): 3.2 min on 4 vCPUs (Intel Xeon).", "r²SCAN single point with electric field gradients on a coarser k-mesh as a check (12 atoms, 360 k-points): 98 s on 4 vCPUs (Intel Xeon).", "r²SCAN single point (12 atoms, 360 k-points): 30 s on 16 vCPUs (Intel Xeon).", "Together these used 27 vCPU-minutes."]}}